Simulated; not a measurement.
{"material": "amorphous SiO₂/largely crystalline HfO₂ with an oxide layer of 75% Dy and 25% La", "family": "dipole layers between amorphous silica and largely crystalline hafnia", "design": {"dopant": "La", "codopant": "Dy", "share": 75}, "added_cations_1e14_per_cm2": {"Dy": 5.44, "La": 1.81}, "method": "Learned potentials made this structure. NEP89 quenched the two films, and PET-MAD relaxed them, and then, with every mass set to 25 u, melted the middle of the stack at 5000 K, held it at 3200 K for 4.5 ps, cooled it to 1400 K in 9 ps and then to 100 K, and relaxed it. r²SCAN in our DFT code at 500 eV (PAW, Γ point, dipole correction) then relaxed it for up to 12 steps, towards 0.12 eV/Å. Atoms tagged 0 stayed where the potentials put them, and those tagged 2 moved as one body. The undoped stacks' and crystalline oxides' values were calculated beforehand in our DFT code, with the same PAW files. A threshold shift is the vacuum step of a blank, which is the same stack with a layer of HfO₂, less this stack's. The learned potential is poor for open 4f shells, so it melted Y in place of Dy, and only the DFT relaxation tells the two apart. There Dy is trivalent, with its 4f electrons held in the core, so their levels are left out of the gap.", "check_against_measurements": "This method missed its check: for six elements, differences between mean shifts were 0.32 V off, where 0.25 was allowed and predicting no change gives 0.44. That supports a large change's direction, and not its size. The other quantities are unchecked. Measured with Dy alone, in other stacks: about −0.25 V from a 1 nm cap, of which an unknown share reached the interface (Van Elshocht et al., Journal of Vacuum Science and Technology B 27, 209, 2009).", "limits": "There is no silicon channel, gate metal or fixed charge, and the layer was put at the interface by hand. The potentials have no explicit long-range electrostatics. PET-MAD's energies favour large dipoles more than r²SCAN's do, so it probably exaggerates differences between layers. The slab's free faces can set its gap. The melt's height is fixed by an assumed volume for each oxide, which the added thickness mostly repeats.", "note": "This is one small glass. Its step scatters from glass to glass by 0.6 to 1.2 V, depending on the layer, so only the mean of many is a prediction. A state's shares are as our DFT code divides it among the atoms, and another division would give other shares.", "caution": "Some of these results are doubtful; see the notes after them.", "zero_of_the_shifts": "The blank only adds HfO₂ to HfO₂, which should shift nothing, yet its vacuum step lies 0.26 ± 0.05 V from that of the stack with no layer, for an unknown cause. So the zero of these shifts is unsure by about that much, and those from the blank were mostly more negative than the measured ones.", "threshold_shift_of_all_cells_V": {"mean": -0.403, "standard_error": 0.076, "cells": 128, "mean_from_the_stack_with_no_layer": -0.138}, "r2SCAN": {"vacuum_step_hafnia_less_silica_eV": 0.154, "slab_gap_eV": 3.635, "highest_filled_state_shares": {"O": 0.95, "Si": 0.0, "Hf": 0.05, "Dy": 0.0, "La": 0.0}, "lowest_empty_state_shares": {"O": 0.6, "Si": 0.35, "Hf": 0.0, "Dy": 0.01, "La": 0.04}, "threshold_shift_V": -2.06, "largest_force_left_eV_per_angstrom": 0.107, "dopants": {"Dy": {"effective_coordination_number": 5.33, "oxygen_bond_angstrom": 2.241, "share_of_its_oxygens_on_Si": 0.38, "share_of_its_oxygens_on_Hf": 0.54}, "La": {"effective_coordination_number": 4.08, "oxygen_bond_angstrom": 2.292, "share_of_its_oxygens_on_Si": 0.88, "share_of_its_oxygens_on_Hf": 0.0}}, "Si_O_Si_bridges": 41, "oxygens_on_one_Si": 13, "O_O_bonds": 0}, "structure_from_the_learned_potentials": {"cell_angstrom": [10.5, 10.5, 29.0], "elements": "O O O O O Si O Si O O O O Si O Si O Si O Si O O O O Si O Si Si Si O Si O O O Si O Si Si O Si Si O O Si O O Si O Si O O O O O O O Si Si O O O O Si O O O O O O Si O O Si O Hf O O O O Hf Hf O O Hf O O Hf O O Hf O Hf O O O O O Hf O Hf O O O O O O O Hf O O O Hf Hf Hf O O Hf O Hf Hf O O O Hf Hf Hf O O O O O O Hf Hf Hf O O Hf O O O O O O Hf O O Dy La Dy O La Dy Dy O O O O O O O Dy O O Dy", "tags": "00010111010101100110000000010110111000000010110111001100010111111011110112222121121122112121222212112222122121122112121222111122211211121111121211111111111111111111", "positions_angstrom": [[1.98, 3.914, 7.765], [7.871, 2.614, 7.883], [5.545, 5.747, 6.387], [5.04, 7.81, 10.01], [4.013, 0.08, 5.807], [1.63, 1.277, 12.124], [4.481, 8.745, 12.287], [1.796, 6.415, 14.083], [9.98, 6.447, 5.005], [7.553, 1.066, 11.886], [4.756, 4.007, 8.155], [4.966, 0.828, 12.504], [0.583, 4.335, 8.494], [6.953, 9.622, 9.796], [3.762, 8.245, 10.924], [0.914, 9.46, 8.744], [7.845, 2.907, 6.268], [1.115, 2.817, 15.344], [2.067, 10.45, 9.376], [8.814, 4.104, 5.747], [8.344, 1.584, 5.432], [6.611, 7.559, 8.064], [1.002, 4.284, 5.351], [5.262, 9.753, 6.423], [1.362, 9.98, 6.231], [8.335, 0.04, 5.955], [10.143, 5.045, 5.846], [8.013, 0.044, 10.723], [5.351, 8.254, 5.799], [4.485, 2.336, 12.155], [8.757, 9.345, 11.53], [2.798, 0.661, 8.058], [2.778, 6.959, 10.926], [4.953, 9.922, 13.334], [7.082, 10.371, 18.124], [9.176, 7.733, 5.644], [5.084, 4.227, 6.585], [10.095, 8.07, 6.94], [2.203, 3.553, 6.177], [0.196, 9.522, 7.296], [6.27, 3.27, 6.017], [4.989, 9.603, 8.01], [10.344, 2.457, 14.367], [9.394, 0.018, 7.21], [8.864, 0.916, 9.656], [5.276, 3.961, 9.678], [2.123, 1.965, 5.872], [2.31, 9.472, 14.18], [6.335, 9.556, 14.077], [5.278, 3.476, 12.969], [6.756, 10.362, 6.294], [8.835, 9.25, 5.026], [1.84, 10.336, 12.854], [3.826, 9.981, 14.506], [10.26, 2.956, 8.667], [2.582, 0.539, 6.459], [6.294, 7.138, 6.517], [3.099, 9.512, 10.176], [7.734, 7.048, 5.836], [9.393, 3.775, 14.132], [1.231, 5.81, 12.636], [1.275, 6.271, 11.032], [0.117, 7.294, 10.68], [8.798, 8.485, 14.747], [1.491, 0.987, 10.501], [10.331, 5.324, 7.448], [8.362, 3.49, 10.292], [1.046, 5.028, 9.924], [8.827, 2.465, 9.189], [4.766, 2.692, 10.506], [3.7, 4.014, 5.769], [5.886, 8.713, 8.999], [10.336, 10.284, 18.139], [1.664, 7.363, 22.467], [5.161, 0.68, 23.995], [10.413, 0.994, 22.168], [5.16, 3.487, 23.933], [10.448, 5.16, 18.337], [8.664, 2.113, 22.462], [3.322, 3.679, 19.795], [1.578, 10.116, 20.148], [1.661, 0.68, 23.99], [2.605, 3.734, 16.365], [5.108, 6.517, 16.43], [5.165, 8.74, 23.941], [5.164, 7.364, 22.472], [5.21, 7.622, 20.278], [1.67, 2.29, 20.306], [3.414, 10.029, 23.566], [1.612, 7.617, 20.393], [10.415, 10.031, 23.564], [6.919, 6.014, 14.476], [3.413, 0.995, 22.175], [8.664, 5.928, 23.992], [5.158, 5.927, 23.995], [6.917, 8.772, 21.99], [1.545, 0.995, 18.678], [10.413, 6.247, 22.173], [8.643, 1.116, 18.709], [2.933, 2.488, 18.06], [1.662, 5.927, 23.988], [3.413, 6.247, 22.172], [1.66, 3.488, 23.928], [6.912, 6.248, 22.18], [8.69, 6.739, 16.594], [3.406, 3.517, 21.978], [10.41, 4.776, 23.557], [3.247, 10.412, 18.282], [10.413, 8.768, 21.987], [8.644, 4.812, 20.08], [10.365, 3.732, 19.857], [3.409, 4.777, 23.559], [5.162, 2.113, 22.466], [8.672, 2.328, 20.352], [2.976, 5.03, 17.941], [6.914, 10.03, 23.571], [5.039, 2.397, 20.192], [1.662, 2.112, 22.459], [6.887, 9.032, 19.797], [1.666, 8.738, 23.936], [8.662, 3.489, 23.931], [10.408, 3.518, 21.974], [1.624, 6.332, 18.819], [5.145, 6.438, 18.444], [10.372, 8.992, 19.894], [8.666, 10.157, 20.137], [6.911, 3.521, 21.98], [6.913, 0.998, 22.181], [8.665, 8.74, 23.944], [0.599, 6.681, 15.14], [5.188, 10.124, 19.964], [6.911, 4.778, 23.564], [6.84, 3.789, 19.8], [3.43, 9.038, 19.845], [8.663, 7.601, 20.199], [8.668, 0.681, 23.992], [8.655, 6.276, 18.559], [3.321, 7.552, 18.471], [1.674, 4.859, 20.207], [4.954, 4.879, 19.799], [10.375, 2.318, 18.381], [3.422, 8.771, 21.985], [6.914, 5.23, 18.335], [8.664, 7.366, 22.472], [6.148, 5.038, 10.343], [0.084, 7.673, 18.334], [6.832, 7.767, 15.826], [8.455, 7.097, 10.58], [5.179, 1.104, 18.356], [2.877, 2.315, 12.314], [7.669, 3.645, 12.348], [5.035, 5.031, 14.762], [8.412, 10.242, 13.594], [9.395, 1.224, 14.814], [4.377, 3.322, 15.873], [2.801, 5.329, 14.786], [1.348, 9.68, 15.412], [2.436, 7.879, 13.767], [8.539, 5.831, 12.263], [0.357, 2.016, 12.807], [10.316, 8.55, 16.304], [6.783, 7.754, 18.207], [7.063, 2.44, 18.339], [9.11, 5.976, 14.409]]}, "structure_after_r2SCAN": {"cell_angstrom": [10.5, 10.5, 29.0], "elements": "O O O O O Si O Si O O O O Si O Si O Si O Si O O O O Si O Si Si Si O Si O O O Si O Si Si O Si Si O O Si O O Si O Si O O O O O O O Si Si O O O O Si O O O O O O Si O O Si O Hf O O O O Hf Hf O O Hf O O Hf O O Hf O Hf O O O O O Hf O Hf O O O O O O O Hf O O O Hf Hf Hf O O Hf O Hf Hf O O O Hf Hf Hf O O O O O O Hf Hf Hf O O Hf O O O O O O Hf O O Dy La Dy O La Dy Dy O O O O O O O Dy O O Dy", "tags": "00010111010101100110000000010110111000000010110111001100010111111011110112222121121122112121222212112222122121122112121222111122211211121111121211111111111111111111", "positions_angstrom": [[1.98, 3.914, 7.765], [7.871, 2.614, 7.883], [5.545, 5.747, 6.387], [5.017, 7.826, 10.027], [4.013, 0.08, 5.807], [1.292, 1.112, 12.067], [4.219, 8.563, 12.337], [1.441, 6.274, 14.013], [9.98, 6.447, 5.005], [7.236, 1.063, 11.759], [4.756, 4.007, 8.155], [4.586, 0.642, 12.369], [0.583, 4.335, 8.494], [6.961, 9.621, 9.705], [3.663, 8.189, 10.875], [0.914, 9.46, 8.744], [7.845, 2.907, 6.268], [0.64, 2.526, 15.128], [2.05, 10.449, 9.361], [8.814, 4.104, 5.747], [8.344, 1.584, 5.432], [6.611, 7.559, 8.064], [1.002, 4.284, 5.351], [5.262, 9.753, 6.423], [1.362, 9.98, 6.231], [8.335, 0.04, 5.955], [10.143, 5.045, 5.846], [7.917, 0.098, 10.671], [5.351, 8.254, 5.799], [4.088, 2.156, 12.089], [8.648, 9.427, 11.522], [2.798, 0.661, 8.058], [2.683, 6.912, 10.819], [4.534, 9.826, 13.325], [6.259, 10.075, 17.658], [9.176, 7.733, 5.644], [5.084, 4.227, 6.585], [10.095, 8.07, 6.94], [2.203, 3.553, 6.177], [0.196, 9.522, 7.296], [6.27, 3.27, 6.017], [4.989, 9.603, 8.01], [9.86, 2.258, 14.18], [9.394, 0.018, 7.21], [8.838, 0.98, 9.686], [4.936, 3.842, 9.725], [2.123, 1.965, 5.872], [1.881, 9.341, 14.094], [5.896, 9.517, 14.111], [4.929, 3.254, 12.879], [6.756, 10.362, 6.294], [8.835, 9.25, 5.026], [1.521, 10.125, 12.686], [3.37, 9.929, 14.453], [10.26, 2.956, 8.667], [2.582, 0.539, 6.459], [6.294, 7.138, 6.517], [3.085, 9.51, 10.152], [7.734, 7.048, 5.836], [9.01, 3.628, 13.917], [0.998, 5.781, 12.5], [1.164, 6.275, 10.947], [0.044, 7.308, 10.521], [8.316, 8.259, 14.414], [1.372, 0.958, 10.43], [10.331, 5.324, 7.448], [8.28, 3.581, 10.236], [1.02, 5.001, 9.905], [8.808, 2.524, 9.198], [4.302, 2.554, 10.433], [3.7, 4.014, 5.769], [5.862, 8.703, 8.992], [9.525, 10.006, 17.707], [0.813, 7.067, 22.035], [4.311, 0.384, 23.563], [9.563, 0.697, 21.736], [4.31, 3.191, 23.501], [9.633, 4.889, 17.939], [7.814, 1.817, 22.03], [2.546, 3.408, 19.433], [0.741, 9.857, 19.719], [0.811, 0.384, 23.558], [2.112, 3.458, 16.072], [4.466, 6.362, 16.051], [4.314, 8.444, 23.509], [4.314, 7.068, 22.039], [4.37, 7.356, 19.838], [0.829, 2.018, 19.874], [2.564, 9.732, 23.134], [0.81, 7.338, 19.972], [9.564, 9.734, 23.132], [6.458, 5.72, 14.204], [2.562, 0.698, 21.743], [7.813, 5.631, 23.56], [4.308, 5.63, 23.562], [6.067, 8.476, 21.558], [0.732, 0.734, 18.251], [9.562, 5.95, 21.741], [7.806, 0.846, 18.254], [2.205, 2.204, 17.723], [0.811, 5.63, 23.556], [2.562, 5.951, 21.74], [0.809, 3.191, 23.495], [6.062, 5.952, 21.747], [8.035, 6.587, 16.285], [2.556, 3.22, 21.545], [9.56, 4.48, 23.125], [2.4, 10.128, 17.849], [9.562, 8.471, 21.554], [7.82, 4.529, 19.677], [9.549, 3.442, 19.428], [2.559, 4.481, 23.127], [4.311, 1.816, 22.034], [7.821, 2.046, 19.906], [2.303, 4.78, 17.607], [6.064, 9.734, 23.139], [4.231, 2.109, 19.767], [0.811, 1.816, 22.027], [6.058, 8.786, 19.383], [0.816, 8.442, 23.504], [7.811, 3.192, 23.499], [9.558, 3.222, 21.542], [0.823, 6.046, 18.419], [4.347, 6.172, 18.07], [9.544, 8.733, 19.499], [7.831, 9.893, 19.693], [6.061, 3.225, 21.548], [6.063, 0.702, 21.749], [7.814, 8.443, 23.512], [0.192, 6.496, 15.027], [4.356, 9.855, 19.499], [6.061, 4.481, 23.132], [6.028, 3.488, 19.372], [2.594, 8.77, 19.406], [7.845, 7.331, 19.823], [7.817, 0.385, 23.56], [7.832, 6.01, 18.221], [2.502, 7.289, 18.027], [0.862, 4.576, 19.786], [4.182, 4.612, 19.431], [9.543, 2.038, 17.952], [2.571, 8.474, 21.553], [6.111, 4.934, 17.892], [7.814, 7.07, 22.04], [5.755, 4.866, 10.521], [-0.698, 7.406, 17.987], [6.224, 7.568, 15.53], [8.373, 7.197, 10.566], [4.347, 0.845, 17.887], [2.502, 2.169, 12.404], [7.271, 3.67, 12.202], [4.62, 4.711, 14.63], [7.924, 10.16, 13.516], [8.857, 1.117, 14.726], [3.91, 2.972, 15.716], [2.375, 5.074, 14.604], [0.802, 9.592, 15.21], [2.111, 7.741, 13.8], [8.293, 5.835, 12.14], [-0.077, 1.735, 12.668], [9.748, 8.398, 16.032], [6.047, 7.452, 17.852], [6.24, 2.158, 17.893], [8.669, 5.818, 14.296]]}, "notes_on_the_results": {"known_limit": "Where our DFT code holds a lanthanide's 4f shell in the core, it uses pslibrary's PAW files with an added f projector. That projector was set by agreement with VASP, so a repeat in VASP isn't wholly independent. "}, "run_times": ["melt and quench of 2 cells with the learned potential PET-MAD, 64 runs (164 atoms): 2,496 to 7,906 s each on 4 vCPUs (AMD EPYC, Intel Xeon).", "r²SCAN relaxation in our DFT code, 128 runs (164 atoms): 144 to 1,318 s each on 16 vCPUs (AMD EPYC, Intel Xeon).", "HSE06 single point in our DFT code, 4 runs (164 atoms): 440 to 667 s each on 16 vCPUs (AMD EPYC)."]}